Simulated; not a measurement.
{"formula": "HfTi4In", "space_group": "Cmmm", "property": "altermagnetism and spin splitting", "method": {"name": "r²SCAN", "program": "dft", "known_error": "Its classing of a given order agreed with a second analysis for all 137 antiferromagnets in our tests, so it is as sure as the calculated order and structure."}, "notes": ["The values leave out spin–orbit coupling.", "The remaining notes are on the crystal's structure and ground state.", "r²SCAN can give a metal moments that are too large, or that the real one lacks, and can choose the wrong order."], "structure": {"cell": {"a": 4.371, "b": 12.205, "c": 4.227}, "sites": [["Hf", "2a", 0, 0, 0], ["Ti", "4i", 0, 0.3232, 0], ["Ti", "4j", 0, 0.171, 0.5], ["In", "2c", 0.5, 0, 0.5]], "relaxed_in": "r²SCAN", "starting_structure": "a calculated one from the Alexandria database"}, "values": {"is_altermagnet": false, "largest_spin_moment_within_a_sphere_μB": 0.63}, "ground_state": {"method": "r²SCAN", "program": "dft", "energy_above_hull_meV_per_atom": 45, "magnetic_order": "antiferromagnetic"}, "notes_on_the_results": {"notes": ["In the calculated order, spins are opposed in all of the Ti1–Ti1 pairs at 2.82 Å and in all of the Ti2–Ti2 pairs at 2.91 Å. An element's sites are numbered as they come in the structure. The real crystal's pattern can be another.", "It isn't an altermagnet, since an inversion takes one spin's atoms to the other's, which makes the two spins' bands the same at every k-point. None of the orders that were searched is one.", "The remaining notes are on the crystal's structure and ground state.", "The crystal's relaxation began in space group C2/m with 6 atoms in the primitive cell, and ended within 0.03 Å of the higher symmetry of space group Cmmm."]}}